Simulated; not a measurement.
{"formula": "KTlAg2I4", "space_group": "I222", "property": "Bader charges", "method": {"name": "r²SCAN+rVV10, with Bader's analysis of the density", "program": "our DFT code", "known_error": "In our tests on over 100 crystals, our DFT code's and VASP's mean charges of an element differed by 0.01 e in the median, and by about 0.3 e at most, in perchlorates, where our DFT code's match a calculation with all the electrons."}, "notes": ["A Bader charge is not an oxidation state: in a salt it's usually smaller, and in an alloy it also counts how the atoms share the space.", "Our own script averages the atoms' charges, and gives any maximum of the density on a bond between two like atoms of a non-metal or metalloid to those atoms.", "The values leave out spin–orbit coupling.", "The remaining notes are on the crystal's structure and ground state.", "r²SCAN+rVV10 puts Cu's and Ag's filled d levels too high, so such a compound's gap is typically 1 to 2 eV too narrow, and can close."], "structure": {"cell": {"a": 8.377, "b": 8.407, "c": 8.407}, "sites": [["K", "2a", 0, 0, 0], ["Tl", "2c", 0, 0, 0.5], ["Ag", "4j", 0, 0.5, 0.1736], ["I", "8k", 0.222, 0.2779, 0.2182]], "relaxed_in": "r²SCAN+rVV10", "starting_structure": "a calculated one from the Alexandria database"}, "values": {"mean_charges_e": {"K": 0.84, "Tl": 0.62, "Ag": 0.29, "I": -0.51}, "mean_basin_volumes_Å3": {"K": 22.6, "Tl": 32.9, "Ag": 25.1, "I": 46.2}}, "ground_state": {"method": "r²SCAN+rVV10", "program": "our DFT code", "energy_above_hull_meV_per_atom": 68, "magnetic_order": "none"}, "run_times": {"this_property": ["Our DFT code, r²SCAN+rVV10 single point with Bader charges (8 atoms, 5×5×5 k-mesh): 58 s on 4 vCPUs (Intel Xeon)."]}}